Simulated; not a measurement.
{"formula": "NiInF6", "space_group": "P-1", "property": "magnetic ground state among collinear orders", "method": {"name": "r²SCAN+U (U = 2.4 eV on Ni)", "program": "dft", "known_error": "On oxides and halides with a U in our tests, it told rightly whether a magnet has a net moment or is an antiferromagnet in 158 of 184, missed measured ordered moments by 0.3 μB on average, and gave an order to 10 of 11 that really have none. Its competing phases and elements may have used one too. Put on one zero, their energies agreed within 0.13 meV per atom in nine of ten, but about one magnetic run in fifty ended in another state."}, "notes": ["The moments are spins alone, and a site's is that within a sphere whose radius is about 0.4 of its atom's shortest bond.", "A label such as F2 counts that element's sites, in the structure's order.", "In our tests on five chlorides and bromides, the gap in r²SCAN with a U was up to 1.5 eV too narrow. We have tested no fluoride, whose gap may be several eV too narrow.", "With a U, an order of the d orbitals can distort a crystal far more than it really does."], "caution": "Some of these results are doubtful; see the notes after them.", "values": {"magnetic_order": "ferromagnetic", "kind_of_order_is_decided_in_this_method": false, "net_moment_μB_per_formula_unit": 1.0, "magnetisation_T": 0.12, "site_moments_μB": {"Ni": 0.94, "F2": 0.06}, "list_of_orders": [{"order": "parallel spins", "energy_meV_per_magnetic_atom": 0}, {"order": "spins opposed in none of the Ni–Ni pairs at 4.91 Å, all at 4.97 Å and none at 5.54 Å", "energy_meV_per_magnetic_atom": 0.1}, {"order": "spins opposed in all of the Ni–Ni pairs at 4.91 Å, none at 4.97 Å and none at 5.54 Å", "energy_meV_per_magnetic_atom": 0.1}, {"order": "spins opposed in all of the Ni–Ni pairs at 4.91 Å, all at 4.97 Å and none at 5.54 Å", "energy_meV_per_magnetic_atom": 0.4}]}, "structure": {"cell": {"a": 4.911, "b": 4.969, "c": 5.35, "alpha": 64.76, "beta": 62.79, "gamma": 62.14}, "sites": [["Ni", "1a", 0, 0, 0], ["In", "1h", 0.5, 0.5, 0.5], ["F", "2i", 0.0807, 0.7732, 0.7678], ["F", "2i", 0.2385, 0.6139, 0.2445], ["F", "2i", 0.372, 0.0893, 0.765]], "relaxed_in": "r²SCAN+U (U = 2.4 eV on Ni)", "starting_structure": "a calculated one, made by putting other elements into a structure from the Materials Project or the Crystallography Open Database and relaxing it with the learned potential PET-OMat"}, "ground_state": {"method": "r²SCAN+U", "program": "dft", "energy_above_hull_meV_per_atom": 23}, "notes_on_the_results": {"notes": ["By their coarse meshes of k-points, the list's energies can be several meV off.", "The lowest orders that were compared lie within 1 meV per magnetic atom of each other, so in this method the crystal would order only below about 10 K, if at all, unless other pairs of spins couple more strongly.", "The crystal's relaxation began in space group R-3 with 8 atoms in the primitive cell, and didn't keep that symmetry.", "The magnetic order is undecided, since the lowest states are too close to rank with confidence. One of them has opposed spins and no net moment, and the values are for another.", "This is the lowest state found from nine collinear starts. The list's distances and energies, per Ni, are from rougher runs with fewer k-points, on the structure relaxed from parallel spins. With the full k-points, and relaxed only where that promised a gain, the best other state lies 0.1 meV per Ni higher. The gap depends on the order: in r²SCAN+U and on the same k-points, another state, with opposed spins and no net moment, has a gap that is 0.15 eV wider. In the rougher runs, an opposed order at +0.9 meV per Ni has a gap in r²SCAN+U that is 0.28 eV wider than parallel spins'. The list leaves out further states, from +0.5 up.", "The electrons with a U may settle in several states, and this is the lowest that a search found in this cell. The orbitals with a U have less symmetry than the starting structure, and the atoms were free to follow. With parallel spins, the high-spin state, with moments of up to 2.3 μB, lies 3 meV per atom higher."]}}